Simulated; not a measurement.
{"formula": "Ce3Ga3Ge2O10S3", "space_group": "P-62c", "property": "relaxed structure and ground state", "method": {"name": "PBEsol", "program": "dft", "in_general": "The crystal is relaxed with density functional theory in a plane-wave PAW code, using PBEsol, a GGA functional, with spin. DFT starts from a learned potential's guess (PET-MAD or PET-OMat) where that lies near the starting structure, and from the starting structure too where the guess goes far. A few collinear magnetic orders are tried wherever a moment survives, and the relaxation keeps the starting symmetry unless such an order lowers it. All this is at 0 K, for perfectly ordered crystals, without zero-point energy, spin–orbit coupling, a Hubbard U or long-range dispersion forces.", "caveats": ["The ground state's runs didn't search the filling of the open d or f shell, so a state of lower energy, perhaps with a gap, may have been missed.", "The starting structure is from Yan et al., Dalton Transactions, 2025, doi:10.1039/d5dt01100k."]}, "notes": ["Ce's 4f electrons are in the valence. Functionals often place such levels poorly, and we haven't tested PBEsol on them."], "structure": {"cell": {"a": 10.063, "c": 7.328}, "sites": [["Ce", "6h", 0.0282, 0.3828, 0.25], ["Ga", "6g", 0.8088, 0, 0], ["Ge", "4f", "1/3", "2/3", 0.0061], ["O", "2c", "1/3", "2/3", 0.25], ["O", "6g", 0.1784, 0, 0], ["O", "12i", 0.1582, 0.5021, 0.5381], ["S", "6h", 0.02, 0.6893, 0.25]], "relaxed_in": "PBEsol", "starting_structure": "a measured one, from a paper's table", "before_relaxation": {"space_group": "P-62c", "cell": {"a": 10.099, "c": 7.474}, "sites": [["Ce", "6h", 0.0232, 0.3805, 0.25], ["Ga", "6g", 0.8097, 0, 0], ["Ge", "4f", "1/3", "2/3", 0.0131], ["O", "2c", "1/3", "2/3", 0.25], ["O", "6g", 0.177, 0, 0], ["O", "12i", 0.1599, 0.5038, 0.5337], ["S", "6h", 0.014, 0.6902, 0.25]]}}, "values": {"volume_Å3_per_atom": 15.3, "density_g_per_cm3": 5.33, "formation_energy_eV_per_atom": -2.108, "band_gap_eV": 0.0, "magnetic_order": "ferromagnetic", "net_spin_moment_μB_per_formula_unit": 3.0, "largest_atomic_spin_moment_μB": 0.9}, "notes_on_the_results": {"notes": ["Relaxed Ce₃Ga₃Ge₂O₁₀S₃: space group P-62c, 42 atoms in the primitive cell, 15.30 Å³ per atom, 5.33 g/cm³", "Neighbours: Ce has 7 O at 2.31 to 2.97 Å and 2 S at 3.13 and 3.14 Å [1 more S at 3.85 Å]. Ga has 2 O at 1.86 Å (113° apart) and 2 S at 2.26 Å [GaO₂S₂ tetrahedron, angles 105 to 113°]. Ge has 4 O (3 at 1.74 and 1 at 1.79 Å) [GeO₄, with angles of 101 and 117°]. O1 has 2 Ge at 1.79 Å (180° apart) and 3 Ce at 2.97 Å. O2 has 2 Ga at 1.86 Å (127° apart) and 2 Ce at 2.66 Å. O3 has 1 Ge at 1.74 Å and 2 Ce at 2.31 and 2.46 Å. S has 2 Ga at 2.26 Å (109° apart) and 2 Ce at 3.13 and 3.14 Å. The shortest Ga–Ga distance is 3.33 Å, Ce–Ge 3.47 Å, Ge–Ge 3.57 Å, Ce–Ga 3.60 Å and Ce–Ce 3.70 Å.", "Formation energy: −2.108 eV per atom, from fcc Ce (space group Fm-3m), α-Ga (space group Cmce), Ge (space group Fd-3m), O₂ molecules and orthorhombic S₈ (space group Fddd).", "Magnetism: undecided, since the lowest states are too close to rank with confidence. One has a net moment of 1.0 μB per formula unit, and the results here are for another, which is ferromagnetic, with a net moment of 3.00 μB per formula unit (μ₀M = 0.109 T). The moments within atomic spheres, whose radii are about 0.4 of each atom's shortest bond and so grow with it, are Ce 0.90 μB.", "This is the lowest state found from 15 collinear starts. On the structure relaxed from parallel spins, rougher runs with fewer k-points give the states these energies in meV per Ce, by the share of Ce–Ce pairs that are opposed: parallel, 0; none at 3.70 Å, 2/3 at 5.14 Å and none at 6.44 Å, +2.6; none at 3.70 Å, 2/3 at 5.14 Å and 2/3 at 6.44 Å, +2.7; half at 3.70 Å, 2/3 at 5.14 Å and 2/3 at 6.44 Å, +8.6; all at 3.70 Å, none at 5.14 Å and none at 6.44 Å, +36. The list leaves out further states, from +12.3 up.", "Band gap (PBEsol): none, or under 0.05 eV. Its Fermi level lies about 0.2 eV above a gap of about 3.0 eV, with 6 electrons between them for every 42 atoms. The density of states at the Fermi level, averaged over about 0.1 eV, is 1.16 per eV per atom. Its spin polarisation is 100%, in favour of the majority spin. It is on the verge of being a half-metal, and isn't counted as one: the minority spin has a gap of 3.13 eV, with the Fermi level within 0.05 eV of its upper edge."]}, "run_times": {"this_calculation": ["The learned potential PET-MAD, first guess at the structure, which DFT may not use (42 atoms): 15 s on 4 vCPUs (AMD EPYC).", "PBEsol single point, 3 runs (42 atoms): from 69 s (36 k-points, light settings) to 5.6 min (36 k-points, spin-polarised, light settings) on 4 vCPUs, summing to 10 min.", "PBEsol single point, 18 runs (spin-polarised): from 63 s (42 atoms, 4×4×4 k-mesh, light settings) to 30 min (84 atoms, 18 k-points, light settings) on 16 vCPUs, summing to 2.5 h.", "PBEsol relaxation (42 atoms, 80 k-points, spin-polarised, 9 steps): 17 min on 16 vCPUs (Intel Xeon).", "PBEsol single point, with its SCF unconverged, 4 runs (spin-polarised): from 3.6 min (42 atoms, 36 k-points, light settings) to 4.9 h (84 atoms, 126 k-points) on 16 vCPUs (AMD EPYC), summing to 7.6 h.", "PBEsol single point, out of memory (84 atoms, 126 k-points, spin-polarised): 2 s on 32 vCPUs (AMD EPYC).", "PBEsol single point with band energies, 2 runs (42 atoms, 252 k-points, spin-polarised): 5.6 min (bands at 64 k-points) and 7.1 min (bands at 12 k-points) on 16 vCPUs.", "Together these used 170 vCPU-hours."]}}